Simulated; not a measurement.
{"material": "amorphous SiO₂/largely crystalline HfO₂ with an oxide layer of 75% B and 25% Ga", "family": "dipole layers between amorphous silica and largely crystalline hafnia", "design": {"dopant": "B", "codopant": "Ga", "share": 25}, "added_cations_1e14_per_cm2": {"B": 5.44, "Ga": 1.81}, "method": "Learned potentials made this structure. NEP89 quenched the two films, and PET-MAD relaxed them, and then, with every mass set to 25 u, melted the middle of the stack at 5000 K, held it at 3200 K for 4.5 ps, cooled it to 1400 K in 9 ps and then to 100 K, and relaxed it. r²SCAN at 500 eV (PAW, Γ point, dipole correction) then relaxed it for up to 12 steps, towards 0.12 eV/Å. Atoms tagged 0 stayed where the potentials put them, and those tagged 2 moved as one body. The undoped stacks' and crystalline oxides' values were calculated beforehand in the DFT code, with the same PAW files. A threshold shift is the vacuum step of a blank, which is the same stack with a layer of HfO₂, less this stack's.", "check_against_measurements": "This method missed its check: for six elements, differences between mean shifts were 0.32 V off, where 0.25 was allowed and predicting no change gives 0.44. That supports a large change's direction, and not its size. The other quantities are unchecked. No measured shift was compared for B. No measured shift was compared for Ga.", "limits": "There is no silicon channel, gate metal or fixed charge, and the layer was put at the interface by hand. The potentials have no explicit long-range electrostatics. PET-MAD's energies favour large dipoles more than r²SCAN's do, so it probably exaggerates differences between layers. The slab's free faces can set its gap. The melt's height is fixed by an assumed volume for each oxide, which the added thickness mostly repeats.", "note": "This is one small glass. Its step scatters from glass to glass by 0.6 to 1.2 V, depending on the layer, so only the mean of many is a prediction. A state's shares are as the DFT code divides it among the atoms, and another division would give other shares.", "zero_of_the_shifts": "The blank only adds HfO₂ to HfO₂, which should shift nothing, yet its vacuum step lies 0.26 ± 0.05 V from that of the stack with no layer, for an unknown cause. So the zero of these shifts is unsure by about that much, and those from the blank were mostly more negative than the measured ones.", "threshold_shift_of_all_cells_V": {"mean": 0.026, "standard_error": 0.08, "cells": 128, "mean_from_the_stack_with_no_layer": 0.29}, "r2SCAN": {"vacuum_step_hafnia_less_silica_eV": -1.349, "slab_gap_eV": 4.319, "highest_filled_state_shares": {"O": 0.94, "Si": 0.0, "Hf": 0.03, "B": 0.02, "Ga": 0.02}, "lowest_empty_state_shares": {"O": 0.4, "Si": 0.0, "Hf": 0.6, "B": 0.0, "Ga": 0.0}, "threshold_shift_V": -0.112, "largest_force_left_eV_per_angstrom": 0.579, "dopants": {"B": {"effective_coordination_number": 2.98, "oxygen_bond_angstrom": 1.368, "share_of_its_oxygens_on_Si": 0.38, "share_of_its_oxygens_on_Hf": 0.44}, "Ga": {"effective_coordination_number": 4.35, "oxygen_bond_angstrom": 1.892, "share_of_its_oxygens_on_Si": 0.1, "share_of_its_oxygens_on_Hf": 0.7}}, "Si_O_Si_bridges": 43, "oxygens_on_one_Si": 10, "O_O_bonds": 0}, "structure_from_the_learned_potentials": {"cell_angstrom": [10.5, 10.5, 29.0], "elements": "O Si O O O O O O O O O O O Si Si Si O O Si Si O O O O Si Si O Si Si O Si O Si O O O O Si O Si Si O O O Si O O O O O Si O O O O O O O Si O Si O Si O O Si Si Si Si O O O Hf O O Hf Hf O O O O O O O O O O O O Hf O O O Hf O Hf O O O O O O Hf O Hf O O Hf Hf Hf O O Hf O O O Hf Hf O O O O Hf O Hf Hf O Hf O Hf O Hf O O Hf Hf O O O Hf O O O Hf B O B O O O B O B O O O B B Ga O O Ga O O", "tags": "01100111000100001100110111110001100100111000001010010110000111100011001111121122222111212221111211212221112211212222112211212122112221122211121211111111111111111111", "positions_angstrom": [[9.02, 7.674, 6.258], [8.794, 6.687, 12.02], [3.049, 6.571, 11.397], [6.569, 7.898, 8.868], [5.704, 0.952, 7.91], [2.877, 7.206, 14.013], [7.576, 5.682, 12.154], [2.184, 1.709, 10.12], [7.184, 9.766, 6.321], [5.627, 4.313, 5.692], [6.888, 3.154, 7.577], [0.812, 3.305, 11.866], [9.786, 10.264, 6.218], [10.114, 6.482, 6.597], [3.222, 9.884, 6.539], [6.782, 3.162, 5.949], [7.889, 7.825, 15.745], [1.566, 2.663, 14.462], [4.653, 4.762, 6.958], [9.652, 3.538, 6.233], [5.594, 5.989, 10.497], [0.85, 7.669, 10.592], [3.261, 10.345, 8.091], [5.421, 2.521, 9.952], [6.016, 5.412, 11.944], [1.995, 6.645, 10.124], [1.81, 9.764, 10.297], [2.504, 3.916, 14.87], [9.175, 4.836, 8.855], [6.327, 1.685, 5.458], [5.993, 0.391, 6.386], [7.741, 10.159, 10.36], [6.914, 0.797, 13.436], [0.166, 2.249, 6.092], [3.303, 5.57, 6.534], [10.179, 5.84, 12.121], [5.41, 5.811, 7.924], [2.508, 6.942, 6.951], [8.307, 0.369, 12.693], [6.208, 2.455, 11.343], [7.863, 8.722, 9.611], [2.224, 7.022, 8.543], [3.272, 8.268, 6.458], [9.987, 6.098, 8.189], [8.67, 9.215, 6.749], [1.891, 0.118, 5.917], [8.508, 7.7, 10.766], [4.352, 3.371, 7.795], [7.769, 2.227, 10.949], [10.084, 5.055, 5.786], [0.534, 0.724, 6.621], [9.536, 4.22, 10.267], [1.067, 7.062, 6.239], [1.686, 1.076, 12.685], [5.844, 3.825, 12.09], [8.748, 9.251, 8.371], [8.274, 3.358, 5.377], [9.363, 3.619, 7.816], [5.638, 2.512, 8.383], [5.806, 1.216, 12.313], [8.582, 0.829, 11.154], [5.087, 6.181, 13.0], [0.277, 4.633, 11.178], [4.597, 10.316, 5.818], [0.81, 0.624, 8.25], [6.348, 6.304, 9.124], [1.093, 1.78, 11.366], [3.452, 6.146, 12.949], [2.168, 0.381, 9.14], [7.698, 5.417, 9.119], [10.143, 1.141, 10.887], [1.403, 5.148, 10.148], [7.74, 7.417, 18.09], [3.716, 3.812, 19.9], [9.414, 6.407, 18.35], [2.01, 0.828, 23.19], [1.907, 9.996, 19.372], [8.978, 3.287, 18.234], [3.759, 7.227, 23.622], [3.759, 10.034, 23.563], [7.258, 10.036, 23.57], [7.261, 1.977, 23.621], [3.759, 4.785, 23.568], [3.442, 7.22, 17.039], [7.189, 3.621, 19.988], [1.911, 3.752, 18.016], [8.999, 4.831, 21.614], [1.642, 5.123, 15.561], [9.008, 7.552, 21.807], [9.008, 0.83, 23.193], [5.508, 10.079, 21.609], [1.529, 9.204, 17.601], [2.13, 6.408, 18.848], [5.543, 5.044, 19.546], [7.373, 8.778, 19.896], [2.01, 6.079, 23.195], [6.985, 5.788, 17.07], [3.594, 3.281, 15.918], [8.998, 10.08, 21.608], [7.476, 0.809, 19.342], [7.257, 4.787, 23.576], [5.508, 4.831, 21.613], [5.51, 0.83, 23.194], [0.118, 0.912, 19.64], [7.52, 9.839, 16.08], [3.8, 9.321, 19.801], [3.759, 1.975, 23.62], [0.26, 3.416, 22.095], [9.126, 10.057, 19.538], [7.036, 2.441, 18.268], [2.007, 4.827, 21.612], [4.488, 6.59, 19.054], [3.761, 8.665, 22.092], [2.01, 2.3, 21.803], [5.509, 7.552, 21.809], [2.007, 10.076, 21.607], [0.421, 2.42, 18.356], [8.933, 4.884, 19.493], [0.257, 10.034, 23.56], [0.26, 7.227, 23.62], [6.29, 9.104, 17.565], [0.243, 8.873, 20.022], [0.26, 8.664, 22.09], [0.464, 8.202, 15.173], [7.259, 3.42, 22.097], [5.675, 10.012, 19.288], [7.261, 7.228, 23.623], [3.76, 3.416, 22.094], [0.286, 3.957, 19.982], [1.989, 7.028, 15.737], [0.261, 1.976, 23.619], [9.008, 6.081, 23.198], [5.512, 2.302, 21.808], [5.471, 3.744, 18.015], [3.671, 2.727, 17.853], [5.51, 6.08, 23.198], [9.009, 2.304, 21.806], [0.258, 4.785, 23.566], [1.628, 0.322, 14.898], [0.4, 10.108, 16.262], [7.981, 5.631, 14.876], [2.009, 7.55, 21.805], [2.348, 1.265, 18.449], [7.259, 8.669, 22.094], [1.643, 1.364, 14.033], [7.237, 6.153, 19.639], [7.405, 5.078, 16.021], [7.344, 3.687, 16.108], [9.238, 10.079, 14.962], [0.258, 9.294, 12.142], [8.168, 6.971, 14.758], [7.366, 1.428, 16.43], [0.979, 8.949, 11.04], [10.316, 1.37, 16.86], [7.266, 2.231, 14.185], [8.724, 7.507, 13.508], [3.343, 6.77, 18.315], [7.358, 2.461, 15.496], [10.048, 8.961, 13.739], [5.161, 1.244, 18.378], [3.058, 4.637, 13.471], [2.026, 4.782, 19.645], [6.416, 10.183, 14.458], [8.967, 9.305, 17.643]]}, "structure_after_r2SCAN": {"cell_angstrom": [10.5, 10.5, 29.0], "elements": "O Si O O O O O O O O O O O Si Si Si O O Si Si O O O O Si Si O Si Si O Si O Si O O O O Si O Si Si O O O Si O O O O O Si O O O O O O O Si O Si O Si O O Si Si Si Si O O O Hf O O Hf Hf O O O O O O O O O O O O Hf O O O Hf O Hf O O O O O O Hf O Hf O O Hf Hf Hf O O Hf O O O Hf Hf O O O O Hf O Hf Hf O Hf O Hf O Hf O O Hf Hf O O O Hf O O O Hf B O B O O O B O B O O O B B Ga O O Ga O O", "tags": "01100111000100001100110111110001100100111000001010010110000111100011001111121122222111212221111211212221112211212222112211212122112221122211121211111111111111111111", "positions_angstrom": [[9.02, 7.674, 6.258], [8.919, 6.9, 12.128], [3.174, 6.538, 11.292], [6.569, 7.898, 8.868], [5.704, 0.952, 7.91], [2.819, 7.199, 13.835], [7.634, 5.995, 12.357], [2.189, 1.776, 10.023], [7.184, 9.766, 6.321], [5.627, 4.313, 5.692], [6.888, 3.154, 7.577], [0.791, 3.34, 11.883], [9.786, 10.264, 6.218], [10.114, 6.482, 6.597], [3.222, 9.884, 6.539], [6.782, 3.162, 5.949], [8.111, 8.131, 15.831], [1.93, 2.531, 14.444], [4.653, 4.762, 6.958], [9.652, 3.538, 6.233], [5.68, 6.086, 10.547], [0.949, 7.699, 10.657], [3.261, 10.345, 8.091], [5.424, 2.582, 9.956], [6.151, 5.567, 11.996], [2.034, 6.648, 10.115], [1.908, 9.778, 10.299], [2.694, 3.92, 14.774], [9.175, 4.836, 8.855], [6.327, 1.685, 5.458], [5.993, 0.391, 6.386], [7.779, 10.157, 10.399], [7.053, 1.081, 13.465], [0.166, 2.249, 6.092], [3.303, 5.57, 6.534], [10.212, 5.904, 12.182], [5.41, 5.811, 7.924], [2.508, 6.942, 6.951], [8.392, 0.58, 12.687], [6.314, 2.58, 11.284], [7.878, 8.724, 9.624], [2.224, 7.022, 8.543], [3.272, 8.268, 6.458], [9.987, 6.098, 8.189], [8.67, 9.215, 6.749], [1.891, 0.118, 5.917], [8.606, 7.751, 10.76], [4.352, 3.371, 7.795], [7.817, 2.242, 10.781], [10.084, 5.055, 5.786], [0.534, 0.724, 6.621], [9.532, 4.28, 10.291], [1.067, 7.062, 6.239], [1.872, 1.149, 12.52], [6.118, 3.971, 12.032], [8.748, 9.251, 8.371], [8.274, 3.358, 5.377], [9.363, 3.619, 7.816], [5.638, 2.512, 8.383], [5.914, 1.44, 12.367], [8.628, 0.87, 11.109], [5.141, 6.248, 13.03], [0.256, 4.693, 11.222], [4.597, 10.316, 5.818], [0.81, 0.624, 8.25], [6.348, 6.304, 9.124], [1.126, 1.861, 11.282], [3.528, 6.141, 12.845], [2.168, 0.381, 9.14], [7.698, 5.417, 9.119], [10.197, 1.164, 10.841], [1.384, 5.181, 10.183], [8.151, 7.892, 18.169], [4.142, 4.4, 19.933], [9.874, 7.008, 18.514], [2.431, 1.429, 23.212], [2.333, 10.566, 19.422], [9.426, 3.758, 18.238], [4.18, 7.828, 23.644], [4.18, 10.635, 23.584], [7.679, 10.636, 23.592], [7.682, 2.578, 23.642], [4.181, 5.385, 23.589], [3.552, 7.323, 16.814], [7.584, 4.165, 19.964], [2.347, 4.325, 18.022], [9.42, 5.432, 21.636], [1.71, 5.063, 15.413], [9.429, 8.153, 21.828], [9.43, 1.431, 23.214], [5.929, 10.68, 21.63], [1.989, 9.817, 17.648], [2.597, 6.983, 18.967], [5.937, 5.571, 19.528], [7.807, 9.346, 19.944], [2.431, 6.68, 23.216], [7.742, 5.98, 17.313], [3.842, 3.501, 15.866], [9.419, 10.68, 21.63], [7.887, 1.36, 19.353], [7.678, 5.387, 23.598], [5.929, 5.431, 21.635], [5.932, 1.43, 23.216], [0.494, 1.491, 19.632], [7.75, 10.177, 16.063], [4.228, 9.867, 19.848], [4.18, 2.576, 23.642], [0.681, 4.016, 22.116], [9.524, 10.611, 19.576], [7.443, 2.962, 18.244], [2.428, 5.427, 21.634], [4.954, 7.04, 18.71], [4.182, 9.265, 22.113], [2.431, 2.901, 21.824], [5.931, 8.152, 21.831], [2.428, 10.676, 21.629], [0.847, 2.935, 18.31], [9.327, 5.4, 19.492], [0.678, 10.635, 23.582], [0.681, 7.828, 23.642], [6.656, 9.526, 17.669], [0.657, 9.463, 20.042], [0.681, 9.264, 22.112], [0.612, 8.316, 15.38], [7.68, 4.021, 22.119], [6.095, 10.56, 19.328], [7.682, 7.829, 23.644], [4.181, 4.016, 22.116], [0.699, 4.507, 19.986], [2.065, 6.993, 15.607], [0.682, 2.576, 23.641], [9.429, 6.682, 23.219], [5.933, 2.903, 21.83], [5.85, 4.251, 17.992], [4.078, 3.234, 17.842], [5.932, 6.681, 23.22], [9.431, 2.904, 21.828], [0.679, 5.386, 23.587], [1.461, 0.199, 14.586], [0.576, 10.37, 16.431], [8.474, 5.952, 15.001], [2.43, 8.15, 21.826], [2.792, 1.857, 18.588], [7.68, 9.27, 22.116], [1.77, 1.32, 13.865], [7.613, 6.714, 19.723], [7.976, 5.362, 16.145], [7.754, 3.989, 16.108], [9.439, 10.333, 15.002], [0.386, 9.366, 12.161], [8.513, 7.307, 14.839], [7.773, 1.76, 16.465], [1.086, 8.989, 11.073], [10.92, 1.773, 16.811], [7.474, 2.504, 14.205], [8.972, 7.801, 13.567], [3.693, 7.153, 18.161], [7.705, 2.75, 15.5], [10.489, 9.296, 13.871], [5.58, 1.757, 18.363], [3.181, 4.617, 13.352], [2.429, 5.334, 19.672], [6.552, 10.526, 14.551], [9.367, 9.797, 17.657]]}, "run_times": ["melt and quench of 2 cells with the learned potential PET-MAD, 64 runs (164 atoms): 2,203 to 5,410 s each on 4 vCPUs (AMD EPYC, Intel Xeon).", "r²SCAN relaxation, 128 runs (164 atoms): 99 to 746 s each on 16 vCPUs (AMD EPYC, Intel Xeon).", "HSE06 single point, 4 runs (164 atoms): 382 to 985 s each on 16 vCPUs (AMD EPYC, Intel Xeon)."]}